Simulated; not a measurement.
{"formula": "MgV2O4", "space_group": "I4_1/a", "property": "dielectric response", "method": {"name": "PBEsol+U (U = 2.4 eV on V) perturbation theory, at 0 K, in its magnetic order and averaged over that order's domains", "program": "dft", "known_error": "In our tests of PBEsol on magnetic insulators, nearly all with a U, the electronic permittivity was typically 17% above the measured one (17 crystals, whose mean errors ran from 5 to 40%), and the static one typically 15% off, mostly too high, and at worst by about 43% (19, many measured at room temperature)."}, "notes": ["The indices and the reflectance, at normal incidence, hold well below the gap and above the vibrations, and the polarisability is by Clausius and Mossotti's relation. A single permittivity is a mean over directions, and the single index and the reflectance follow from the mean electronic permittivity. The principal indices are listed lowest first, and the birefringence is their spread.", "Tensors have x along a and y in the plane of a and b, and a Born tensor is that of the atom at its site's listed position, with a row for each direction of the field.", "The listed frequencies are harmonic, at Γ and transverse, with each degenerate set given once. Stability away from Γ wasn't calculated.", "The remaining notes are on the crystal's structure and ground state.", "In our tests on oxides, the gap in r²SCAN with a U missed measured ones by 0.5 eV on average, and was about as often too wide as too narrow.", "r²SCAN+U can choose the wrong magnetic order, or give one to a crystal that really has none.", "With a U, an order of the d orbitals can distort a crystal far more than it really does."], "caution": "Some of these results are doubtful; see the notes after them.", "values": {"static_permittivity": 12.2, "electronic_permittivity": 5.29, "ionic_permittivity": 6.95, "refractive_index": 2.3, "principal_refractive_indices": [2.254, 2.254, 2.387], "birefringence": 0.133, "reflectance_below_the_gap": 0.155, "electronic_polarisability_Å3_per_formula_unit": 10.5, "static_permittivity_tensor": [[11.4, 0, 0], [0, 11.4, 0], [0, 0, 13.9]], "electronic_permittivity_tensor": [[5.08, 0, 0], [0, 5.08, 0], [0, 0, 5.7]], "born_charges_e": [{"site": "Mg", "mean": 2.23, "tensor": [[2.21, 0.02, 0], [-0.02, 2.21, 0], [0, 0, 2.28]]}, {"site": "V", "mean": 3.11, "tensor": [[2.32, -0.61, -0.34], [-0.87, 3.58, 1.17], [-0.64, 1.03, 3.43]]}, {"site": "O", "mean": -2.11, "tensor": [[-2.16, -0.08, -0.22], [0.06, -1.89, -0.32], [0.23, -0.28, -2.29]]}], "infrared_active_frequencies_cm-1": [178, 202, 208, 269, 393, 401, 414, 414, 441, 459, 601, 610], "permittivity_that_each_adds": [0.04, 0.06, 0.79, 0.4, 1.39, 0.21, 0.76, 0.43, 2.07, 0.17, 0.28, 0.35], "other_optical_frequencies_cm-1": [194, 255, 294, 296, 347, 348, 385, 402, 407, 407, 457, 509, 516, 563, 594, 611, 659], "highest_polar_longitudinal_frequency_cm-1": 696}, "structure": {"origin_choice": 2, "cell": {"a": 5.991, "c": 8.342}, "sites": [["Mg", "4a", 0, 0.25, 0.125], ["V", "8d", 0, 0, 0.5], ["O", "16f", 0.0083, 0.0189, 0.7396]], "relaxed_in": "r²SCAN+U (U = 1 eV on V)", "starting_structure": "a measured one from the Crystallography Open Database"}, "ground_state": {"method": "r²SCAN+U", "program": "dft", "energy_above_hull_meV_per_atom": 0, "magnetic_order": "antiferromagnetic"}, "notes_on_the_results": {"notes": ["Perturbation theory here doesn't take r²SCAN+U with spin, so the crystal was relaxed again in PBEsol+U, with a U of 2.4 eV on V. These results are for that crystal, and the structure that is given is the one from which it began. The new cell is 0.5% smaller, and its gap on the k-mesh is 1.41 eV.", "Of the 6.95 that the ions add to the mean permittivity, 2.07 comes from the vibration at 441 cm⁻¹ (kinetic energy 68% O and 31% V), 1.39 from that at 393 cm⁻¹ (40% V, 33% O and 28% Mg) and 0.79 from that at 208 cm⁻¹ (49% V, 27% Mg and 24% O). The polar vibrations' mean frequency, weighted by what each adds and taken over inverse squares, is 355 cm⁻¹.", "The lowest optical vibration's kinetic energy is 80% V and 19% O, and the highest one's 100% O.", "With so narrow a gap the electronic permittivity can be far off.", "The structure's symmetry forbids piezoelectricity.", "The remaining notes are on the crystal's structure and ground state.", "The crystal's relaxation began in space group Fd-3m with 14 atoms in the primitive cell, and didn't keep that symmetry."]}, "run_times": {"this_property": ["PBEsol+U single point, 2 runs (28 atoms, 36 k-points, spin-polarised): 27 to 38 s each on 4 vCPUs (AMD EPYC).", "PBEsol+U search for the lowest filling of the orbitals (28 atoms, 8 k-points, spin-polarised, light settings): 93 s on 4 vCPUs (AMD EPYC).", "PBEsol+U relaxation, 2 runs (28 atoms, spin-polarised): 51 s (36 k-points, 8 steps) and 2.0 min (150 k-points, 2 steps) on 16 vCPUs.", "PBEsol+U single point with band energies, 2 runs (28 atoms, 150 k-points, spin-polarised): 78 s (bands at 24 k-points) and 1.7 min (bands at 54 k-points) on 16 vCPUs (AMD EPYC).", "PBEsol+U DFPT Γ-point phonons, permittivity and Born charges with their ground state (28 atoms, 64 k-points, 64-point k-mesh for the field's response in a reduced basis, spin-polarised): 46 min on 16 vCPUs (AMD EPYC).", "Together these used 14 vCPU-hours."]}}